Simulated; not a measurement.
{"formula": "Pd3Ag2Ga", "space_group": "Cmmm", "property": "optical response and colour of a metal", "method": {"name": "r²SCAN", "program": "dft", "known_error": "In our tests on 21 metals, its reflectance near 633 nm missed the measured one by 4 percentage points in the median, but by 19 to 28 in copper, TiN and AuAl₂, and in an earlier test by 38 in VN."}, "notes": ["The spectrum is that of independent particles, without local fields or spin–orbit coupling. The free electrons' damping isn't calculated, but taken as 0.1 eV. The transitions between bands are smeared by 0.1 eV, and their lifetimes, which would smooth peaks and dips, are left out.", "A reflectance is a flat surface's at normal incidence, and the colour is that of its mirror reflection in daylight. They and ε are means over polarisations. The film is free-standing and has that mean ε, and the sunlight is AM1.5G. The sphere is far smaller than the wavelength, and a value for a range is a mean over photon energy.", "r²SCAN puts the filled d bands of Ag too high, so any transitions from them begin too low, in a true metal by some tenths of an eV.", "The lowest plasmon is taken as the first energy at which ε₁ rises through zero with an ε₂ under 2, or under 5 if that zero is sharp."], "structure": {"cell": {"a": 4.213, "b": 12.634, "c": 6.989}, "sites": [["Pd", "4k", 0, 0, 0.2617], ["Pd", "8n", 0, 0.3257, 0.278], ["Ag", "2b", 0.5, 0, 0], ["Ag", "2c", 0.5, 0, 0.5], ["Ag", "4i", 0, 0.1666, 0], ["Ga", "4j", 0, 0.1582, 0.5]], "relaxed_in": "r²SCAN", "starting_structure": "a calculated one from the Alexandria database"}, "values": {"unscreened_plasma_energy_of_free_electrons_eV": 5.57, "least_unscreened_plasma_energy_over_polarisations_eV": 4.82, "polarisation_of_plasmon_and_onset": "along c", "lowest_plasmon_eV": null, "interband_onset_eV": null, "reflectance_percent": {"450 nm": 55, "550 nm": 55, "633 nm": 61, "650 nm": 63}, "permittivity_at_633_nm": {"ε1": -7.1, "ε2": 13}, "interband_ε2": {"0.5 eV": 53, "0.75 eV": 34, "1 eV": 24, "1.25 eV": 23, "1.5 eV": 19, "2 eV": 13, "3 eV": 8.6, "5 eV": 5.2}, "plasmonic_quality_−ε1/ε2_at_633_nm": 0.54, "colour_CIELAB": {"L*": 80, "a*": 2, "b*": 1, "C*": 2}, "sunlight_absorbed_by_an_opaque_piece_percent": 34, "daylight_through_a_10_nm_film_percent": 31, "width_of_hyperbolic_range_eV": 0.0, "absorption_of_a_small_sphere_in_water_um2_per_um3": {"400 to 700 nm": 23, "700 to 1350 nm": 4.8}, "mean_interband_ε2_from_800_to_2500_nm": 28}, "ground_state": {"method": "r²SCAN", "program": "dft", "energy_above_hull_meV_per_atom": 25, "magnetic_order": "none"}, "notes_on_the_results": {"notes": ["The free electrons' plasma energy is 5.57 eV (5.3 along a, 4.8 along b and 6.4 along c). The plasmon is given for light polarised along c, where the crystal conducts best. That polarisation's ε₁ first rises through zero at 5.32 eV, but with an ε₂ of 4.5 that is too damped to count as a plasmon. With such a loss a zero counts only if its width is under a fifth of its energy, and this one's width is more than that energy. That polarisation has no plasmon up to 24 eV.", "For light polarised along c, the ε₂ of the transitions between bands is already over 1 at 0.3 eV, the lowest energy that is looked at, so no onset is given.", "At 633 nm, depending on the polarisation, it reflects 59% along a, 62% along b and 61% along c, a contrast of 3 points.", "The absorption of a small sphere of it in water has no strong, clear peak between 0.5 and 5 eV, but rises to 73 μm² per μm³ by 5 eV. The sphere's plasmon needs ε₁ near −3.5 and a small ε₂.", "From 5.93 eV to 6.50 eV, ε₁ is negative for one polarisation and positive for another, and that is the widest of several such stretches. But to count as hyperbolic it has to be larger in size than ε₂ in both, and no such range is 0.05 eV wide. Within that stretch it comes nearest at 6.26 eV, where ε is −0.11 + 4.1i along a, 0.17 + 4.2i along b and −0.17 + 3.9i along c."]}, "run_times": {"this_property": ["r²SCAN single point with independent-particle optics (12 atoms, 320 k-points, 80-point k-mesh for the optics, 194 bands, k·p interpolation between the k-points): 3.0 min on 4 vCPUs (AMD EPYC)."]}}